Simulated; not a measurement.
{"formula": "YCo4Zn", "space_group": "F-43m", "property": "relaxed structure and formation energy", "method": {"name": "r²SCAN", "program": "dft", "known_error": "On magnetic metals in our tests, it missed measured formation enthalpies by 0.08 eV per atom and volumes by 2% on average. Its competing phases and elements may have used any of our builds. Put on one zero, their energies agreed within 0.13 meV per atom in nine of ten, but about one magnetic run in fifty ended in another state."}, "notes": ["A learned potential took the relaxation's first steps, and DFT finished it. No distortion of lower symmetry was looked for, except any that an order of spins or orbitals brings, so the crystal may be unstable against one.", "The hull is built from a list of measured and predicted phases of these elements, in the same method. Most of those were relaxed by a learned potential and then loosely by DFT, which in a few left the potential's cell as it was.", "In our tests the cohesive energies of 22 transition metals missed by 0.4 eV per atom on average, and a compound carries its elements' errors in proportion.", "The states at the Fermi level are averaged over about 0.1 eV.", "The formation energy is relative to hcp Y (ferromagnetic in r²SCAN, unlike the real metal; the moments lower that metal by about 40 meV per Y atom), ferromagnetic fcc Co (lower in r²SCAN than its usual form) and hcp Zn.", "Our list of phases has no other structure of this formula, so none was compared.", "r²SCAN puts the magnetic metals Cr, Fe and Co too low in energy beside many of their compounds, so one that has been made can seem unstable, most of all where that element is among its competing phases. In our tests, the formation energies of CoSb, Co₂P, Zr₂Co, HfCo₂, FeGe, FeSi and Cr₃Si lay about 0.1 to 0.2 eV per atom above measured ones, but those of Pt's alloys with Cr or Fe (CrPt₃, FePt, FePt₃ and Fe₃Pt) lay about as far below.", "r²SCAN can give a metal moments that are too large, or that the real one lacks, and can choose the wrong order."], "values": {"formation_energy_eV_per_atom": -0.065, "energy_above_hull_meV_per_atom": 102, "cohesive_energy_eV_per_atom": 4.15, "band_gap_eV": 0.0, "states_at_fermi_level_per_eV_per_atom": 1.01, "unenhanced_sommerfeld_coefficient_mJ_per_K2_per_mol_of_atoms": 2.38, "density_g_per_cm3": 7.8, "volume_Å3_per_atom": 13.84, "magnetic_order": "ferromagnetic", "kind_of_order_is_decided_in_this_method": true, "net_moment_μB_per_formula_unit": 5.92, "dimensions_of_bonding": 3, "is_polar": false, "nearest_neighbours_Å": {"Co–Co": 2.45, "Co–Zn": 2.87, "Y–Co": 2.87}, "neighbours": {"Y": "12 Co at 2.87 Å and 4 Zn at 3.00 Å", "Co": "6 Co at 2.45 Å, 3 Zn at 2.87 Å and 3 Y at 2.87 Å [icosahedron]", "Zn": "12 Co at 2.87 Å and 4 Y at 3.00 Å"}, "lowest_mixture_of_other_formulas": [{"formula": "YCo11", "space_group": "I4_1/amd", "share_of_atoms": 0.64, "formation_energy_eV_per_atom": -0.06, "structure_is_from": "our own calculations"}, {"formula": "YZn2", "space_group": "Imma", "share_of_atoms": 0.25, "formation_energy_eV_per_atom": -0.453, "structure_is_by_analogy": true}, {"formula": "Y3Co8", "space_group": "Im-3m", "share_of_atoms": 0.11, "formation_energy_eV_per_atom": -0.14, "structure_is_by_analogy": true}], "energy_above_that_mixture_meV_per_atom": 102}, "structure": {"cell": {"a": 6.925}, "sites": [["Y", "4a", 0, 0, 0], ["Co", "16e", 0.6249, 0.6249, 0.6249], ["Zn", "4c", 0.25, 0.25, 0.25]], "relaxed_in": "r²SCAN", "before_relaxation": {"source": "a calculated one from the Alexandria database", "space_group": "F-43m", "cell": {"a": 6.948}, "sites": [["Y", "4a", 0, 0, 0], ["Co", "16e", 0.624, 0.624, 0.624], ["Zn", "4c", 0.25, 0.25, 0.25]]}}, "run_times": {"relaxation_and_ground_state": ["The learned potential PET-OMat, first guess at the structure, which DFT may not use (6 atoms): 6 s on 4 vCPUs (AMD EPYC).", "r²SCAN single point, 10 runs: from 6 s (6 atoms, 8×8×8 k-mesh, spin-polarised, light settings) to 37 s (12 atoms, 256 k-points, spin-polarised, light settings) on 4 vCPUs (AMD EPYC), summing to 3.3 min.", "r²SCAN single point, 2 runs (12 atoms, 500 k-points, spin-polarised): 17 to 21 s each on 16 vCPUs (AMD EPYC).", "r²SCAN relaxation (6 atoms, 8×8×8 k-mesh, spin-polarised, 5 steps): 18 s on 4 vCPUs (AMD EPYC).", "r²SCAN relaxation, 3 runs (12 atoms, 256 k-points, spin-polarised): from 20 s (7 steps) to 47 s (9 steps) on 16 vCPUs (AMD EPYC), summing to 97 s.", "r²SCAN single point with band energies (6 atoms, 10×10×10 k-mesh, bands at 108 k-points, spin-polarised): 25 s on 4 vCPUs (AMD EPYC).", "Together these used 52 vCPU-minutes."]}}